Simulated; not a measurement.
{"property": "formation energy and charge levels of a defect in a 2D semiconductor or insulator", "host": "monolayer MoS₂ (2H)", "formula": "MoS2", "defect": "Cl on a site of S beside Cl on a site of S in the same plane of atoms", "symbol": "Cl_S–Cl_S", "series": ["Atoms on a site of S, beside another of the same in the same plane of atoms, in monolayer MoS₂, with what is put in changing", "Monolayers with Cl on the site of an anion beside Cl on the site of an anion in the same plane of atoms, with the host changing"], "method": "Plane-wave PAW DFT in our DFT code, on a free-standing monolayer that repeats only in its plane, with no symmetry and no vibrations. r²SCAN+rVV10 made 72 rough relaxations in a cell of 48 sites at one k-point, from different sites, remade bonds, random moves and net spins, and from the lowest neutral shapes among 120 relaxations in the learned potential PET-MAD and in another. r²SCAN+rVV10 relaxed the lowest few at each charge in the main cell of 108 sites at Γ, and HSE06, which has no dispersion here, relaxed the lowest few of those, and each charge's shape at the next. r²SCAN+rVV10 also tried HSE06's lowest. rev-vdW-DF2 relaxed only r²SCAN+rVV10's lowest, or failing that HSE06's. Each of these three functionals has its own lattice, which is held. Forces were brought under 0.025 eV/Å. The charges from −2 to +2 were tried. The screened hybrid is a single point on HSE06's structure. It is r²SCAN with a share of exact exchange that follows the sheet's calculated screening, from 6% at short range to 100% at long range. Spin–orbit coupling is only in the values that name it, which are single points with any moment along the normal. Each listed charge's lowest state in the main cell was tested by our DFT code's search for lower electronic states. A charged cell is corrected to a lone defect by our own form of the dielectric-slab correction (after Komsa and others, Phys. Rev. X 4, 031044), with r²SCAN+rVV10's static polarisabilities and the far atoms' potentials.", "lab_check_and_known_error": "This kind missed its lab check for levels, sites and ionisation energies, and passed it for the type of doping. The levels were measured by tunnelling in Mo and W dichalcogenides on substrates, while these sheets are free, and are themselves uncertain by 0.1 to 0.35 eV. With spin–orbit shifts added, HSE06's one-electron levels missed 21 measured depths by 0.30 eV on average (14% of the gap, against a mark of 10%), mostly by being shallower, and ordered 87% of clearly different pairs rightly. Its charge transition levels missed 12 by 0.29 eV (15%), the screened hybrid's by 0.27 (14%), and both ordered only 55% rightly. HSE06 had the measured type of doping in 24 of 26 cases, and the site, shape or spin in 10 of 14, some of them measured on thicker crystals, and two hosts' ionisation energies missed by 3% on average. Before doubtful measurements were set aside those were 25 of 29, 10 of 15 and, for three hosts, 6%. No formation energy was checked against a measurement. In r²SCAN+rVV10, and mostly in Mo and W dichalcogenides, a cell about twice as large moved formation energies and levels by 0.02 eV on average (under 1% of the mean energy or gap), though a shallow carrier's can move by 0.2. In that functional VASP repeated 49 formation energies to 0.02 eV on average (0.7% of their mean size), and 99 levels to under 0.01 eV (0.3% of the gap). In 59 cases from across this kind, a search with three times the starts found an HSE06 state that was over 0.1 eV lower (4% of a typical gap) at 10 of 195 charges, by up to 0.85 eV, though at none in a Mo or W dichalcogenide.", "definitions": "A defect counts as named while its guests stay near their sites and no other atom leaves its own by most of a bond. Other defects of the same atoms, such as swaps, weren't searched in full. Charge transition levels are thermodynamic, between the lowest shapes and spins found at each charge, and include the weakly screened energy of charging a sheet in vacuum. Of the band gaps, only the screened hybrid's and G₀W₀'s have that energy too, so a level just beyond another method's edge (a negative depth) can be inside a free sheet's gap. The screened hybrid's depths can be a few tenths of an eV too large, as its gap is mostly wider than G₀W₀'s and lacks spin–orbit coupling. A substrate or a dielectric would narrow the gap, and make donors and acceptors shallower. A carrier spreads over the cell if its mean weight on the outer half of the atoms is over 60% of that on all. A charge that is only such a carrier isn't counted, and a method that doesn't hold a charge has no value for its levels. A defect that is positive at mid-gap acts as a donor, and one that is negative as an acceptor, while a neutral one may still be a deep trap. There two charges are given where a level lies within 0.1 eV, and a neutral defect's spread carrier counts as given up. The screening length is 2π times the in-plane polarisability. One-electron levels are Kohn–Sham eigenvalues above that method's valence band, aligned by the far atoms with no charge correction. They're among the ten bands on either side of the last filled one, less those that spread over the cell. Without spin or spin–orbit coupling each holds two electrons. HSE06's solid reservoirs have r²SCAN+rVV10's cells, which are scaled to its own minimum unless they hold layers, chains or molecules. In a limit that is rich in one of the host's elements, the monolayer sets the other's, and no further compound is considered. A method in which the monolayer is unstable against its elements has no such limits. Heights count from the bent sheet, and nearest atoms are in Å from the defect's middle, with z along the normal. Moments are Hirshfeld's. A small v is a vacancy.", "notes": ["Cl_S–Cl_S(-1) has another spin within 0.05 eV in HSE06, so its spin is undecided.", "In HSE06 the level to the charge -2 lies well inside the conduction band, and isn't listed.", "In the screened hybrid the charge -1 is stable over less than 0.15 eV, which is within the method's error."], "host_values": {"lattice_constants_Å": {"HSE06": [3.15], "r²SCAN+rVV10": [3.172], "rev-vdW-DF2": [3.17]}, "bonds_in_HSE06_Å": {"Mo–S": [2.39]}, "band_gap_eV": {"HSE06": 2.22, "screened hybrid": 2.75, "r²SCAN+rVV10": 1.77, "rev-vdW-DF2": 1.73, "r²SCAN+rVV10 with spin–orbit coupling": 1.73, "G₀W₀ from r²SCAN, on HSE06's structure": 2.49}, "valence_band_from_the_vacuum_eV": {"HSE06": -6.38, "screened hybrid": -6.66, "r²SCAN+rVV10": -6.16, "rev-vdW-DF2": -6.16, "r²SCAN+rVV10 with spin–orbit coupling": -6.12}, "static_screening_length_in_r²SCAN+rVV10_Å": 42.2, "formation_energy_eV_per_formula_unit": {"HSE06": -2.92, "r²SCAN+rVV10": -2.78, "rev-vdW-DF2": -2.68}}, "formation_energy_when_neutral_eV": {"from Cl₂ gas and α-S": {"HSE06": 2.27, "r²SCAN+rVV10": 1.66, "rev-vdW-DF2": 1.99}, "on the two limits": "They are lower bounds, since a guest's own compounds with the host's elements may form first, which can raise them by several eV.", "Mo-rich, with Cl from Cl₂ gas": {"HSE06": -0.65, "r²SCAN+rVV10": -1.11, "rev-vdW-DF2": -0.68}, "S-rich, with Cl from Cl₂ gas": {"HSE06": 2.27, "r²SCAN+rVV10": 1.66, "rev-vdW-DF2": 1.99}}, "energy_to_part_it_into_its_two_neutral_defects_eV": {"HSE06": 0.36, "r²SCAN+rVV10": 0.34, "rev-vdW-DF2": 0.28}, "charge_with_the_Fermi_level_at_mid_gap": {"HSE06": "+1", "screened hybrid": "+1", "r²SCAN+rVV10": "+1", "rev-vdW-DF2": "+1"}, "charges_stable_within_the_gap": {"HSE06": [2, 1, 0], "screened hybrid": [2, 1, 0, -1]}, "charge_transition_levels": [{"transition": "(+2/+1)", "from_the_vacuum_eV": {"HSE06": -6.08, "screened hybrid": -6.08, "r²SCAN+rVV10": -6.08, "rev-vdW-DF2": -6.07, "r²SCAN+rVV10 with spin–orbit coupling": -6.08}, "above_the_valence_band_eV": {"HSE06": 0.3, "screened hybrid": 0.58, "r²SCAN+rVV10": 0.08, "rev-vdW-DF2": 0.09, "r²SCAN+rVV10 with spin–orbit coupling": 0.04}, "below_the_conduction_band_eV": {"HSE06": 1.92, "screened hybrid": 2.17, "r²SCAN+rVV10": 1.69, "rev-vdW-DF2": 1.64, "r²SCAN+rVV10 with spin–orbit coupling": 1.69}}, {"transition": "(+1/0)", "from_the_vacuum_eV": {"HSE06": -5.15, "screened hybrid": -5.14, "r²SCAN+rVV10": -5.16, "rev-vdW-DF2": -5.09, "r²SCAN+rVV10 with spin–orbit coupling": -5.16}, "above_the_valence_band_eV": {"HSE06": 1.22, "screened hybrid": 1.52, "r²SCAN+rVV10": 1.0, "rev-vdW-DF2": 1.07, "r²SCAN+rVV10 with spin–orbit coupling": 0.97}, "below_the_conduction_band_eV": {"HSE06": 1.0, "screened hybrid": 1.23, "r²SCAN+rVV10": 0.77, "rev-vdW-DF2": 0.66, "r²SCAN+rVV10 with spin–orbit coupling": 0.76}}, {"transition": "(0/-1)", "from_the_vacuum_eV": {"HSE06": -4.03, "screened hybrid": -4.03, "r²SCAN+rVV10": -4.08, "rev-vdW-DF2": -4.15, "r²SCAN+rVV10 with spin–orbit coupling": -4.08}, "above_the_valence_band_eV": {"HSE06": 2.35, "screened hybrid": 2.63, "r²SCAN+rVV10": 2.08, "rev-vdW-DF2": 2.01, "r²SCAN+rVV10 with spin–orbit coupling": 2.04}, "below_the_conduction_band_eV": {"HSE06": -0.13, "screened hybrid": 0.13, "r²SCAN+rVV10": -0.31, "rev-vdW-DF2": -0.28, "r²SCAN+rVV10 with spin–orbit coupling": -0.32}}], "agreement_of_the_methods": "HSE06, r²SCAN+rVV10 and rev-vdW-DF2 agree on the sign of the formation energy from the elements, and span 0.61 eV, or 27% of the largest. HSE06, screened hybrid, r²SCAN+rVV10 and rev-vdW-DF2 agree on its charge at mid-gap. From the vacuum, the 4 functionals' (+2/+1) levels span 0.01 eV, or 0% of HSE06's gap. From the vacuum, the 4 functionals' (+1/0) levels span 0.07 eV, or 3% of HSE06's gap. From the vacuum, the 4 functionals' (0/-1) levels span 0.12 eV, or 5% of HSE06's gap.", "states": [{"charge": 2, "method": "HSE06", "net_spin_μB": 0, "structure": "One Cl lies 0.09 Å outwards from a site of S, with 3 Mo at 2.45 Å. One Cl lies 0.09 Å outwards from a site of S, with 3 Mo at 2.45 Å. The two sites are 3.15 Å apart, in one plane of atoms. The Cl and the other Cl are 3.19 Å apart.", "Bader_charges_e": ["Cl -0.50", "Cl -0.50"], "one_electron_levels_in_the_gap_eV": {"HSE06": ["1.87 (×2): empty, 68% on Mo, 22% on S, 11% on Cl", "2.01: empty, 64% on Mo, 28% on S, 8% on Cl", "2.21: empty, 68% on Mo, 27% on S, 5% on Cl"], "r²SCAN+rVV10 with spin–orbit coupling": ["1.25 (×2): empty", "1.31 (×2): empty", "1.45 (×2): empty", "1.51 (×2): empty"]}, "charge_correction_eV": 3.06, "nearest_atoms": ["Cl 0.80 -1.38 1.68", "Cl -0.80 1.38 1.68", "Mo -0.81 -0.47 0.07", "Mo 2.37 -0.44 0.06", "Mo 0.80 2.28 0.06", "Mo 0.79 -3.21 0.05", "Mo -2.39 2.29 0.05", "S 0.77 -1.37 -1.46", "S -0.80 1.35 -1.46", "S -2.38 4.12 1.57", "S 2.38 -4.12 1.57", "S 3.97 -1.36 1.58", "S 0.80 4.12 1.58", "S -3.97 1.37 1.58", "S -0.80 -4.13 1.58", "S 2.40 1.38 1.59", "S -2.39 -1.38 1.59"]}, {"charge": 1, "method": "HSE06", "net_spin_μB": 1, "structure": "One Cl lies 0.18 Å outwards and 0.10 Å sideways from a site of S, with 3 Mo at 2.46, 2.48 and 2.63 Å. One Cl lies 0.16 Å outwards and 0.07 Å sideways from a site of S, with 3 Mo at 2.45, 2.48 and 2.59 Å. The two sites are 3.15 Å apart, in one plane of atoms. The Cl and the other Cl are 3.31 Å apart.", "largest_moments_μB": ["Mo 0.73", "Mo 0.08", "Cl 0.07", "Mo 0.06", "Cl 0.06"], "Bader_charges_e": ["Cl -0.53", "Cl -0.53"], "one_electron_levels_in_the_gap_eV": {"HSE06": ["0.77: up, filled, 65% on Mo, 19% on S, 16% on Cl", "2.03: up, empty, 73% on Mo, 21% on S, 6% on Cl", "2.22: up, empty, 63% on Mo, 28% on S, 8% on Cl"], "r²SCAN+rVV10 with spin–orbit coupling": ["0.92: filled", "1.48: empty", "1.63 (×3): empty", "1.70: empty"]}, "charge_correction_eV": 0.77, "nearest_atoms": ["Cl 0.83 -1.43 1.76", "Cl -0.83 1.43 1.74", "Mo 2.33 -0.47 0.07", "Mo 0.75 2.26 0.06", "Mo 0.75 -3.22 0.06", "Mo -2.43 2.28 0.05", "Mo -0.85 -0.47 -0.03", "S 0.75 -1.40 -1.47", "S -0.85 1.37 -1.48", "S 3.93 -1.38 1.58", "S 2.34 -4.14 1.58", "S 0.76 4.11 1.58", "S -2.42 4.11 1.58", "S -2.41 -1.38 1.53", "S 2.35 1.37 1.59", "S -4.01 1.35 1.57", "S -0.85 -4.13 1.57"], "next_states_found": [{"higher_by_eV": {"HSE06": 0.08}, "net_spin_μB": 1, "structure": "One Cl lies 0.09 Å outwards from a site of S, with 3 Mo at 2.46 and 2.50 (×2) Å. One Cl lies 0.09 Å outwards from a site of S, with 3 Mo at 2.46 and 2.50 (×2) Å. The two sites are 3.15 Å apart, in one plane of atoms. The Cl and the other Cl are 3.14 Å apart."}]}, {"charge": 0, "method": "HSE06", "net_spin_μB": 2, "structure": "One Cl lies 0.17 Å outwards and 0.08 Å sideways from a site of S, with 3 Mo at 2.49 (×2) and 2.75 Å. One Cl lies 0.17 Å outwards and 0.08 Å sideways from a site of S, with 3 Mo at 2.49 (×2) and 2.75 Å. The two sites are 3.15 Å apart, in one plane of atoms. The Cl and the other Cl are 3.26 Å apart.", "largest_moments_μB": ["Mo 1.38", "Cl 0.09", "Cl 0.09", "Mo 0.09", "Mo 0.09"], "Bader_charges_e": ["Cl -0.55", "Cl -0.55"], "one_electron_levels_in_the_gap_eV": {"HSE06": ["0.77: up, filled, 66% on Mo, 19% on S, 15% on Cl", "1.04: up, filled, 68% on Mo, 25% on S, 8% on Cl", "0.13: down, filled, 67% on Mo, 31% on S"], "r²SCAN+rVV10 with spin–orbit coupling": ["0.10: filled", "0.96: filled", "1.12: filled"]}, "nearest_atoms": ["Cl 0.82 -1.41 1.74", "Cl -0.82 1.41 1.74", "Mo 0.73 -3.22 0.04", "Mo -2.42 2.25 0.04", "Mo 2.37 -0.44 0.06", "Mo 0.80 2.27 0.06", "Mo -1.02 -0.59 -0.14", "S 0.76 -1.38 -1.48", "S -0.81 1.35 -1.48", "S -2.43 4.07 1.57", "S 2.31 -4.14 1.57", "S 3.93 -1.39 1.58", "S 0.76 4.10 1.58", "S -4.01 1.30 1.55", "S -0.88 -4.13 1.55", "S 2.37 1.37 1.60", "S -2.48 -1.43 1.53"], "next_states_found": [{"higher_by_eV": {"HSE06": 0.33}, "net_spin_μB": 0, "structure": "One Cl lies 0.36 Å outwards and 0.27 Å sideways from a site of S, with 3 Mo at 2.49 (×2) and 3.00 Å. One Cl lies 0.15 Å outwards from a site of S, with 3 Mo at 2.47, 2.49 and 2.59 Å. The two sites are 3.15 Å apart, in one plane of atoms. The Cl and the other Cl are 3.23 Å apart."}]}, {"charge": -1, "method": "HSE06", "net_spin_μB": 3, "structure": "One Cl lies 0.19 Å outwards and 0.12 Å sideways from a site of S, with 3 Mo at 2.47, 2.49 and 2.79 Å. One Cl lies 0.30 Å outwards and 0.18 Å sideways from a site of S, with 3 Mo at 2.50, 2.72 and 2.83 Å. The two sites are 3.15 Å apart, in one plane of atoms. The Cl and the other Cl are 3.14 Å apart.", "largest_moments_μB": ["Mo 1.42", "Mo 0.75", "Mo 0.18", "Cl 0.17", "Mo 0.10", "Cl 0.09", "Mo 0.08"], "Bader_charges_e": ["Cl -0.56", "Cl -0.60"], "one_electron_levels_in_the_gap_eV": {"HSE06": ["0.95: up, filled, 66% on Mo, 19% on S, 14% on Cl", "1.21: up, filled, 65% on Mo, 25% on S, 10% on Cl", "1.29: up, filled, 67% on Mo, 23% on S, 10% on Cl", "0.11: down, filled, 65% on Mo, 34% on S", "0.24: down, filled, 66% on Mo, 31% on S"], "r²SCAN+rVV10 with spin–orbit coupling": ["0.09: filled", "0.19: filled", "1.12: filled", "1.26: filled", "1.48: filled"]}, "charge_correction_eV": 0.75, "nearest_atoms": ["Cl 0.75 -1.38 1.77", "Cl -0.75 1.38 1.87", "Mo 0.65 -3.16 0.07", "Mo 0.72 2.33 0.08", "Mo 2.29 -0.39 0.08", "Mo -2.57 2.31 -0.08", "Mo -1.13 -0.49 -0.08", "S 0.65 -1.30 -1.43", "S -0.90 1.41 -1.49", "S 2.30 1.43 1.61", "S 2.23 -4.08 1.59", "S 3.85 -1.34 1.60", "S -2.52 4.09 1.52", "S 0.66 4.16 1.59", "S -4.09 1.37 1.51", "S -0.96 -4.07 1.57", "S -2.59 -1.36 1.55"], "next_states_found": [{"higher_by_eV": {"HSE06": 0.04}, "net_spin_μB": 1, "structure": "One Cl lies 0.40 Å outwards and 0.20 Å sideways from a site of S, with 3 Mo at 2.50, 2.57 and 2.94 Å. One Cl lies 0.34 Å outwards and 0.14 Å sideways from a site of S, with 3 Mo at 2.51, 2.62 and 2.84 Å. The two sites are 3.15 Å apart, in one plane of atoms. The Cl and the other Cl are 3.32 Å apart. Its moments are opposed (a broken-symmetry state), so this isn't a true gap between multiplets."}]}], "run_times": ["r²SCAN+rVV10 single point in our DFT code (48 atoms): 16 s on 4 vCPUs (AMD EPYC).", "r²SCAN+rVV10 rough relaxations of the search, up to eight in turn, in our DFT code, 17 runs (48 atoms): 26 to 1,162 s each on 4 vCPUs (AMD EPYC 9755).", "relaxations with a learned potential, and not DFT (48 atoms): 8 s on one shared H100.", "relaxations with the learned potential PET-MAD, and not DFT (48 atoms): 88 s on 16 vCPUs (Intel Xeon).", "r²SCAN+rVV10 single point in our DFT code, 7 runs (108 atoms): 25 to 132 s each on 16 vCPUs (AMD EPYC, AMD EPYC 9755, Intel Xeon 6975P-C).", "r²SCAN+rVV10 relaxation in our DFT code, 14 runs (108 atoms): 66 to 296 s each on 16 vCPUs (AMD EPYC 9755, Intel Xeon 6975P-C).", "HSE06 single point in our DFT code (108 atoms): 13 s on one H200.", "HSE06 relaxation in our DFT code, 16 runs (108 atoms): 12 to 29 s each on one H100.", "HSE06 search for a lower electronic state in our DFT code, 6 runs (108 atoms): 33 to 66 s each on one H100.", "r²SCAN+rVV10 search for a lower electronic state in our DFT code, 7 runs (108 atoms): 238 to 629 s each on 16 vCPUs (AMD EPYC 9755, Intel Xeon 6975P-C, Intel Xeon Platinum 8488C).", "screened hybrid single point in our DFT code (108 atoms): 22 s on one H200.", "screened hybrid single point with a search for a lower electronic state in our DFT code, 5 runs (108 atoms): 32 to 98 s each on one H100.", "rev-vdW-DF2 single point in our DFT code (108 atoms): 21 s on 16 vCPUs (AMD EPYC).", "rev-vdW-DF2 relaxation with a search for a lower electronic state in our DFT code, 5 runs (108 atoms): 102 to 467 s each on 16 vCPUs (AMD EPYC 9755, Intel Xeon 6975P-C, Intel Xeon Platinum 8259CL).", "r²SCAN+rVV10 spin–orbit single point in our DFT code (108 atoms): 10 s on one H200.", "r²SCAN+rVV10 spin–orbit single point with a search for a lower electronic state in our DFT code, 5 runs (108 atoms): 16 to 33 s each on one H100."]}